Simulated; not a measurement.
{"formula": "WS2", "space_group": "P6_3/mmc", "property": "point defect", "of": {"defect": "interstitial Li"}, "method": {"name": "r²SCAN+rVV10 supercell at one k-point, searched from several starting structures in PBEsol, corrected for its size, and set against HSE06's band edges, with the energies of the states that are stable or nearly so from a larger supercell of 114 atoms", "program": "VASP 6.6.1, with our DFT code for the band edges and the permittivity, and pydefect 0.10.1 for the correction", "known_error": "This sort of defect wasn't checked systematically, but donors' levels deeper than 0.1 eV were 0.4 eV from measured ones on average, and anion vacancies' 0.6 eV; formation energies were 0.5 eV off for Schottky and Frenkel pairs, nearly all in halides, and a like calculation of neutral oxygen vacancies was 0.8 eV off; those tests had no larger supercell."}, "notes": ["Charges from +1 to −1 were calculated, in a supercell of 54 atoms whose images lie 9.5 Å apart. There, at one mean-value k-point, away from Γ, VASP relaxed eight defect structures with PBEsol, and then, with r²SCAN+rVV10, the best at each charge that the defect held. A relaxation stops, often at its first step in the second functional, once it is predicted to gain under 4 meV more in the first or 8 meV in the second, and that gain is counted. One that runs out of steps may have up to 50 meV left. The size correction (after Kumagai and Oba) uses a static permittivity of 5.4 to 13.3 by axis.", "Only its likeliest places were calculated, so a lower one may have been missed. Only the nearest neighbours are listed, so longer bonds may be left out.", "The remaining notes are on the crystal's structure and ground state.", "The gap in r²SCAN+rVV10 is typically 20 to 30% too narrow, by our tests."], "structure": {"cell": {"a": 3.17, "c": 12.492}, "sites": [["W", "2c", "1/3", "2/3", 0.25], ["S", "4f", "1/3", "2/3", 0.6249]], "relaxed_in": "r²SCAN+rVV10", "starting_structure": "a measured one from the Crystallography Open Database"}, "values": {"host_band_gap_eV": 1.58, "stable_charges": [1, 0], "transition_levels": [{"charges": "+1/0", "above_valence_band_eV": 1.5, "below_conduction_band_eV": 0.08, "kind": "shallow donor"}], "formation_energy_with_fermi_level_at_valence_band_top_eV": {"+1": -0.09, "0": 1.41}, "formation_energy_with_fermi_level_in_mid_gap_eV": 0.7, "growth_for_these_energies": {"favours_the_defect": "most", "chemical_potentials_from_elements_at_0_K_eV": {"Li": -1.58}, "in_equilibrium_with": ["elemental W", "solid Li₂S from the Materials Project"]}}, "ground_state": {"method": "r²SCAN+rVV10", "program": "our DFT code", "energy_above_hull_meV_per_atom": 0, "magnetic_order": "none"}, "notes_on_the_results": {"notes": ["Aligned by the mean electrostatic potential, HSE06's valence-band top lies 0.23 eV below r²SCAN+rVV10's, and its conduction-band bottom 0.20 eV above r²SCAN+rVV10's, whose gap is 1.15 eV with the supercell's settings. These values leave out spin–orbit coupling, which narrows the ground state's gap by 0.05 eV. Unless it is said below, a deep level stays put while those edges move, so its depth changes by that edge's shift.", "With r²SCAN+rVV10, VASP also relaxed the states that are stable or nearly so in a larger supercell, of 114 atoms whose images lie 13.8 Å apart, and corrected them likewise. That changed their energies by +0.06 eV at +1. The results include those changes, while the structures and any other state's energy are the first cell's. Counting from the valence-band top, the first cell alone gave (+1/0) shallow, about 0.076 eV from the conduction-band bottom by a hydrogen-like model.", "The level (+1/0) is shallow: no deeper state of its electron was found by a search that began in PBEsol, and a hydrogen-like model with a calculated band mass of 0.55 free-electron masses binds it by roughly 0.076 eV.", "At a charge of +1, it has 6 S at 2.43 to 2.48 Å.", "From its element at 0 K, whatever else that would form, it costs 1.58 eV less.", "These further numbers aren't settled. A state at a charge of 0 isn't counted, since some of the charge is in a band. If it is counted, then by r²SCAN+rVV10's own states, at +1 and 0, (+1/0) lies 0.20 eV inside the conduction band. A carrier in a wide orbital is counted from its band edge there, and moves with it from r²SCAN to HSE06. The energy of so spread an electron depends on the cell. At its one k-point, the perfect crystal's lowest empty level lies 0.39 eV above the conduction-band bottom.", "With the Fermi level less than 0.09 eV above the valence-band top its energy is below zero, so it would form until it had pushed the Fermi level back.", "The functionals r²SCAN+rVV10, HSE06 and DD-RSH-CAM agree that this defect can turn positive (a donor level), and that it is stable at a charge of +1 and 0. A level counts here however deep it is, and needn't dope the crystal. The one level that can be compared is (+1/0): r²SCAN+rVV10, HSE06 and DD-RSH-CAM make it shallow by the same hydrogen-like model, and differ by under 1% of the gap. These results aren't independent: each hybrid starts from r²SCAN+rVV10's structures and spins and tries no other charge, and r²SCAN+rVV10 takes HSE06's band edges.", "Across a series of dopants between the atoms in this crystal, r²SCAN+rVV10, HSE06 and DD-RSH-CAM only partly agree on the trend of the levels that all three give as values. Among 6 dopants, 10 pairs of those levels have the same charges and lie at least 5% of the gap apart in some functional, and all three put 7 of these pairs in the same order. That leaves out any level that one of them doesn't settle, on which they may agree less. On whether a dopant can turn positive, negative, both or neither anywhere in the gap, they agree for 10 of the 11 whose stable charges all three give."]}, "run_times": {"this_property": ["Our DFT code, r²SCAN single point, 2 runs (6 atoms): 5 s (98 k-points) and 5 s (432 k-points) on 4 vCPUs (AMD EPYC).", "Our DFT code, r²SCAN single point with band energies, 4 runs (6 atoms): from 4 s (98 k-points, bands at 7 k-points) to 5 s (98 k-points, bands at 21 k-points) on 4 vCPUs (AMD EPYC), summing to 18 s.", "Our DFT code, HSE06 single point with band energies (6 atoms, 243 k-points, bands at 4 k-points): 33 s on 16 vCPUs (AMD EPYC).", "Our DFT code, r²SCAN DFPT Γ-point phonons, permittivity and Born charges with their ground state (6 atoms, 243 k-points, further k-points of its own for the field's response): 18 s on 16 vCPUs (AMD EPYC).", "pydefect, finite-size charge corrections, 9 runs: 2 to 3 s each on 4 vCPUs, summing to 21 s.", "Its runs, timed or not, include those on the perfect crystal, and any on an element, but not those behind its hull of competing phases."]}}